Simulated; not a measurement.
{"formula": "Mg3(BO3)F3", "space_group": "P6_3/m", "property": "point defect", "of": {"defect": "Mg vacancy"}, "method": {"name": "r²SCAN supercell at one k-point, searched from several starting structures in PBEsol, corrected for its size, and set against HSE06's band edges", "program": "VASP 6.6.1, with our DFT code for the band edges and the permittivity, and pydefect 0.10.1 for the correction"}, "notes": ["Charges from +4 to −2 were calculated, in a supercell of 120 atoms whose images lie 10.8 Å apart. There, at one mean-value k-point, away from Γ, VASP relaxed 50 defect structures with PBEsol, and then, with r²SCAN, the best at each charge that the defect held. A relaxation stops, often at its first step in the second functional, once it is predicted to gain under 4 meV more in the first or 8 meV in the second, and that gain is counted. One that runs out of steps may have up to 50 meV left. The size correction (after Kumagai and Oba) uses a static permittivity of 5.3 to 5.6 by axis.", "Only the nearest neighbours are listed, so longer bonds may be left out.", "The remaining notes are on the crystal's structure and ground state.", "The gap in r²SCAN is typically 20 to 30% too narrow, by our tests."], "caution": "Some of these results are doubtful; see the notes after them.", "values": {"stable_charges": null, "transition_levels": null, "formation_energy_with_fermi_level_at_valence_band_top_eV": null, "formation_energy_with_fermi_level_in_mid_gap_eV": null}, "structure": {"cell": {"a": 8.806, "c": 3.088}, "sites": [["Mg", "6h", 0.367, 0.0299, 0.25], ["B", "2c", "1/3", "2/3", 0.25], ["O", "6h", 0.1545, 0.6042, 0.25], ["F", "6h", 0.3, 0.2101, 0.25]], "relaxed_in": "r²SCAN", "starting_structure": "a calculated one from the Materials Project"}, "ground_state": {"method": "r²SCAN", "program": "our DFT code", "energy_above_hull_meV_per_atom": 0, "magnetic_order": "none"}, "notes_on_the_results": {"notes": ["The band edges are HSE06's, by our DFT code, 7.6 eV apart. Aligned by the mean electrostatic potential, HSE06's valence-band top lies 0.94 eV below r²SCAN's, and its conduction-band bottom 0.24 eV above r²SCAN's, whose gap is 6.41 eV with the supercell's settings. Unless it is said below, a deep level stays put while those edges move, so its depth changes by that edge's shift.", "The defect's levels aren't settled, since at a charge of +2 and +1 a run didn't finish or didn't settle.", "The study goes on without counting those runs of the defect, so none of the numbers below is settled. As the Fermi level rises through the gap, the defect's charge goes from +2 to −1, then −2. (+2/−1) isn't settled: at a charge of +1, a state that holds its electron may be missing. The charge of +2 may not be stable at all, since the state at a charge of 0 may lie lower. (−1/−2) lies 3.62 eV above the valence-band top and 3.97 eV below the conduction-band bottom: its hole traps itself on a single O (one with 1 B and 2 Mg neighbours). That comes from the closed shell's own orbital, counted from the band edge, which avoids the self-interaction that spreads such a carrier. This level moves with that edge, so HSE06's shift is no part of its depth.", "At a charge of −2, its 3 nearest F (at first 1.95 to 1.99 Å away) move about 0.15 Å outwards, and its 3 nearest O (at first 2.10 Å away) move about 0.25 Å outwards. At a charge of +2, one O atom nearby moves 2.2 Å, into the empty site, and then has 2 O at 1.48 Å. At a charge of −1 the defect has the trapped hole. 82% of its orbital is on one O, with 11% on another O nearby. The first O's bond to B, of 1.35 Å, lengthens by 0.06 Å, and its 2 bonds to Mg, of 2.02 Å, lengthen by 0.19 Å.", "Formation energy, not settled: 2.04 eV with the Fermi level in mid-gap (4.95 eV at the valence-band top and −5.55 eV at the conduction-band bottom), under the conditions of growth that favour the defect most, with a chemical potential, counted from the element at 0 K, of −5.37 eV for Mg, in equilibrium with O₂ gas at 1000 K and 1 bar, solid MgF₂ from the Materials Project and solid Mg₃B₇O₁₃F (structure by analogy). Under the conditions that favour it least, it costs 4.21 eV more. Where the energy is below zero, the defect would form until it had moved the Fermi level.", "At a charge of −1 the defect can capture an electron from the conduction-band bottom, which frees 3.97 eV. Its luminescence isn't settled, since its levels aren't, so these numbers are only for information. The atoms then move, by 2.0 amu^½ Å in mass-weighted distance, and give 1.63 eV to phonons, so the emission peaks at 2.34 eV. Of that relaxation, 0.46 eV is the correction for the cell's size, mostly for the ions' polarisation beyond it. The motion and its forces are only those within the cell. By the forces that set off that motion, the phonons' mean energy is 96 meV, and so the Huang–Rhys factor is 17. That makes the band 0.93 eV wide at half its height in the cold, and 0.95 eV at 300 K. The two states' parabolas cross 0.84 eV up, which is the classical barrier to capture without light. Any error in HSE06's gap passes into these energies.", "At a charge of +3, +2, +1 and 0 at least one starting structure didn't settle, or rearranged the whole cell, and is left out. At a charge of 0 or above, the vacancy's holes can bond the anions around it in many ways. So further starting structures brought those anions together, or moved one towards the empty site. The most promising new structures, if any, were also relaxed in r²SCAN, and count where it finds them clearly lower. A still lower one isn't ruled out.", "These further numbers aren't settled. States at a charge of +1 and 0 aren't counted, since this method can't put a further, loosely held hole on the same footing as the trapped first one. If they are counted, then by r²SCAN's own states, at +3, +2, +1, 0, −1 and −2, without the trapped one, (+2/+1) lies 0.38 eV inside the valence band, (+1/0) lies 0.93 eV above the valence-band top and (0/−1) lies 1.70 eV above the valence-band top."], "on_the_method": {"known_error": "This sort of defect wasn't checked systematically, but donors' levels deeper than 0.1 eV were 0.4 eV from measured ones on average, and anion vacancies' 0.6 eV; formation energies were 0.5 eV off for Schottky and Frenkel pairs, nearly all in halides, and a like calculation of neutral oxygen vacancies was 0.8 eV off."}}, "run_times": {"this_property": ["Our DFT code, r²SCAN single point (20 atoms, 72 k-points): 12 s on 4 vCPUs (Intel Xeon).", "Our DFT code, HSE06 single point with band energies (20 atoms, 54 k-points, bands at 1 k-point): 32 s on 16 vCPUs (AMD EPYC).", "Our DFT code, r²SCAN single point with band energies (20 atoms, 160 k-points, bands at 4 k-points): 13 s on 4 vCPUs (Intel Xeon).", "Our DFT code, r²SCAN DFPT Γ-point phonons, permittivity and Born charges with their ground state (20 atoms, 72 k-points, further k-points of its own for the field's response): 29 s on 16 vCPUs (AMD EPYC).", "pydefect, finite-size charge corrections, 45 runs: 2 to 6 s each on 4 vCPUs, summing to 2.0 min.", "Its runs, timed or not, include those on the perfect crystal, and any on an element, but not those behind its hull of competing phases."]}}